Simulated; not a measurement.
{"formula": "SrHfSi3O9", "space_group": "P-6c2", "property": "point defect", "of": {"defect": "O vacancy", "site": ["O", "6k", 0.419, 0.2912, 0.25]}, "method": {"name": "DD-RSH-CAM supercell at one k-point, with the atoms held where r²SCAN left them after a search in PBEsol, and corrected for its size", "program": "VASP 6.6.1, with our DFT code for the band gap and the permittivities, and pydefect 0.10.1 for the correction", "known_error": "Seven anion vacancies' levels were 0.2 eV from measured ones on average."}, "notes": ["VASP then ran DD-RSH-CAM on three of the defect's structures and on the perfect cell, with the atoms held. Those are the states that were stable in r²SCAN or might become so, and the hybrid hasn't tested any other charge. The valence-band top is the perfect cell's highest level, moved by r²SCAN's step from its k-point to the true top, and the gap of 8.9 eV is DD-RSH-CAM's by our DFT code. These values leave out spin–orbit coupling, which hardly changes the ground state's gap. DD-RSH-CAM's share of exact exchange falls from 100% at short range to 36% at long range, which is the inverse of the crystal's electronic permittivity, and is half way between at 0.3 Å. Where a band edge is made of d levels whose shell isn't full, DD-RSH-CAM's gap can be far too wide: by 1 to 3 eV in the monoxides from MnO to NiO (Liu et al., 2020, J. Phys.: Condens. Matter 32, 015502). In our tests it is 0.7 eV too wide in TiO₂, whose shell is empty, and in LiCoO₂, whose cobalt has no moment, it is 6.5 eV where HSE06 gives 4.2.", "Only the nearest neighbours are listed, so longer bonds may be left out.", "The remaining notes are on the crystal's structure and ground state.", "The gap in r²SCAN is typically 20 to 30% too narrow, by our tests."], "caution": "Some of these results are doubtful; see the notes after them.", "values": {"host_band_gap_eV": 8.94, "stable_charges": [2, 0], "further_charges_may_be_stable": true, "transition_levels": [{"charges": "+2/0", "above_valence_band_eV": 4.5, "below_conduction_band_eV": 4.44}]}, "structure": {"cell": {"a": 6.622, "c": 10.036}, "sites": [["Sr", "2a", 0, 0, 0], ["Hf", "2c", "1/3", "2/3", 0], ["Si", "6k", 0.4333, 0.052, 0.25], ["O", "6k", 0.419, 0.2912, 0.25], ["O", "12l", 0.0877, 0.394, 0.1157]], "relaxed_in": "r²SCAN", "starting_structure": "a guess, made by putting other elements into another crystal's structure, and relaxing or resizing it with learned potentials"}, "ground_state": {"method": "r²SCAN", "program": "our DFT code", "energy_above_hull_meV_per_atom": 2, "magnetic_order": "none"}, "notes_on_the_results": {"notes": ["Charges from +2 to 0 were calculated, in a supercell of 84 atoms whose images lie 10.0 Å apart. There, at one mean-value k-point, away from Γ, VASP relaxed nine defect structures with PBEsol, and then, with r²SCAN, the best at each charge that the defect held. A relaxation stops, often at its first step in the second functional, once it is predicted to gain under 4 meV more in the first or 8 meV in the second, and that gain is counted. One that runs out of steps may have up to 50 meV left. The size correction (after Kumagai and Oba) uses a static permittivity of 8.3. Of two sites it is on the one that is lowest at a charge of +2, by 0.51 eV in PBEsol. Its other charges were started only there, and on another site its levels may differ.", "As the Fermi level rises through the gap, the defect's charge goes from +2 to 0. (+2/0) lies 4.50 eV above the valence-band top and 4.44 eV below the conduction-band bottom. It takes more than one electron at once (negative U), and there the charge +1 lies 0.38 eV higher. No negative state was found to be stable in the gap.", "Counting from the valence-band top, the study from r²SCAN's energies, in HSE06's gap of 6.5 eV, has (+2/0) at 2.59 eV. That puts (+2/0) 3.95 eV below HSE06's conduction-band bottom.", "At a charge of +2, one Si atom nearby moves 1.0 Å away from the site, and then has 4 O at 1.59 to 1.75 Å. At a charge of 0, its 2 nearest Si (at first 1.63 Å away) move about 0.25 Å inwards.", "At a charge of 0, DD-RSH-CAM leaves a force of 1.0 eV/Å, net of any in the perfect cell, on an atom, so that state might gain up to some tenths of an eV by relaxing.", "No run was made at a negative charge, since the search stops where PBEsol shows no level of the defect's own for more electrons, so such a state isn't ruled out."]}, "run_times": {"this_property": ["Our DFT code, r²SCAN DFPT permittivity and Born charges with their ground state (28 atoms, 48 k-points, further k-points of its own for the field's response): 28 s on 16 vCPUs (Intel Xeon).", "Our DFT code, RPA@r²SCAN dielectric matrix at one q-point with its ground state (28 atoms, 4 k-points, 1,590 empty bands, 150 eV screening cutoff): 61 s on 16 vCPUs (Intel Xeon).", "Our DFT code, DD-RSH-CAM single point (28 atoms, 18 k-points): 58 s on 16 vCPUs (Intel Xeon).", "Our DFT code, DD-RSH-CAM's screened stand-in single point with band energies (28 atoms, 18 k-points, bands at 1 k-point): 87 s on 16 vCPUs (AMD EPYC).", "Our DFT code, r²SCAN single point (28 atoms, 48 k-points): 16 s on 4 vCPUs (Intel Xeon).", "Our DFT code, HSE06 single point with band energies (28 atoms, 18 k-points, bands at 1 k-point): 89 s on 16 vCPUs (Intel Xeon).", "Our DFT code, r²SCAN single point with band energies (28 atoms, 75 k-points, bands at 4 k-points): 23 s on 4 vCPUs (Intel Xeon).", "Our DFT code, r²SCAN DFPT Γ-point phonons, permittivity and Born charges with their ground state (28 atoms, 48 k-points, further k-points of its own for the field's response): 80 s on 16 vCPUs (AMD EPYC).", "pydefect, finite-size charge corrections, 9 runs: 2 to 3 s each on 4 vCPUs, summing to 20 s.", "Its runs, timed or not, include those on the perfect crystal, and the semilocal search for the defect's structures."]}}